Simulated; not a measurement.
{"formula": "Ba2HfTiO6", "space_group": "P4mm", "property": "Seebeck coefficient against doping and temperature", "of": {"carriers": "holes"}, "method": {"name": "Boltzmann equation at a constant relaxation time, on HSE06's bands with spin–orbit coupling, as our own script fitted them to its levels and r²SCAN's", "program": "The DFT code and BoltzTraP2 26.3.1", "known_error": "In our only tests with gaps over 1 eV in r²SCAN, on three oxides and TiCoSb, whose gaps reach 2.2 eV, it fell short of all 14 measured coefficients, typically by a third."}, "notes": ["BoltzTraP2 interpolated the bands from 133 k-points that symmetry leaves distinct, and misses further points near the edges by about 1 meV.", "Each mass is that of one parabolic band with as many holes and the same conductivity or Seebeck coefficient.", "While one sign of carrier conducts, the coefficient depends on how the relaxation time changes with energy, and not on its length. The second set of values has scattering in proportion to the density of states, which in doped crystals missed measurements by more, nearly always falling short, and sometimes had the wrong sign.", "Doping only moves the Fermi level in the static crystal's bands, which is crude at 10²¹ per cm³. Phonon drag and polarons are left out, and whether the crystal can be so doped or so heated isn't calculated.", "The remaining notes are on the crystal's structure and ground state.", "The gap in r²SCAN is typically 20 to 30% too narrow, by our tests."], "caution": "Some of these results are doubtful; see the notes after them.", "values": {"net_doping_per_cm3": [1e+18, 1e+19, 1e+20, 1e+21], "seebeck_coefficient_microvolt_per_K": {"300 K": [639, 442, 248, 75], "600 K": [718, 520, 323, 140], "900 K": [775, 577, 380, 194]}, "seebeck_coefficient_with_scattering_by_density_of_states_microvolt_per_K": {"300 K": [589, 393, 210, 65], "600 K": [681, 483, 288, 100], "900 K": [722, 524, 326, 133]}, "seebeck_coefficient_by_axis_microvolt_per_K": {"a": {"300 K": [640, 442, 248, 74], "600 K": [715, 517, 319, 132], "900 K": [764, 566, 368, 180]}, "c": {"300 K": [554, 358, 166, 316], "600 K": [995, 800, 612, 423], "900 K": [1009, 811, 611, 389]}}, "conductivity_over_relaxation_time_1e18_per_ohm_m_s": {"300 K": [0.018, 0.18, 1.8, 16], "600 K": [0.017, 0.17, 1.6, 15], "900 K": [0.015, 0.15, 1.5, 14]}, "conductivity_over_relaxation_time_by_axis_1e18_per_ohm_m_s": {"a": {"300 K": [0.027, 0.27, 2.6, 24], "600 K": [0.024, 0.24, 2.4, 23], "900 K": [0.022, 0.22, 2.2, 20]}, "c": {"300 K": [0.00035, 0.0035, 0.028, 0.11], "600 K": [0.00062, 0.0062, 0.065, 1.2], "900 K": [0.002, 0.02, 0.21, 3.0]}}, "fermi_level_below_the_valence_band_top_eV": {"300 K": [-0.13, -0.07, 0.0, 0.11], "600 K": [-0.31, -0.19, -0.07, 0.09], "900 K": [-0.51, -0.33, -0.15, 0.06]}, "conductivity_mass_in_electron_masses": {"300 K": [1.6, 1.6, 1.6, 1.7], "600 K": [1.7, 1.7, 1.7, 1.8], "900 K": [1.8, 1.8, 1.9, 2.0]}, "seebeck_mass_in_electron_masses": {"300 K": [3.1, 3.1, 3.1, 2.6], "600 K": [2.9, 2.9, 2.8, 2.8], "900 K": [2.9, 3.0, 3.0, 3.0]}, "highest_power_factor_over_relaxation_time_1e10_W_per_m_K2_s": {"300 K": 13, "600 K": 30, "900 K": 54}, "doping_at_that_power_factor_per_cm3": {"300 K": 3e+20, "600 K": 9e+20, "900 K": 1e+21}, "seebeck_coefficient_at_that_power_factor_microvolt_per_K": {"300 K": 160, "600 K": 145, "900 K": 194}, "gap_of_these_bands_eV": 4.05}, "structure": {"cell": {"a": 5.75, "c": 4.173}, "sites": [["Ba", "2c", 0.5, 0, 0], ["Hf", "1a", 0, 0, 0.4912], ["Ti", "1b", 0.5, 0.5, 0.529], ["O", "1a", 0, 0, 0.9874], ["O", "1b", 0.5, 0.5, 0.9613], ["O", "4d", 0.257, 0.257, 0.4826]], "relaxed_in": "r²SCAN", "starting_structure": "a calculated one, made by putting other elements into a structure from the Materials Project or the Crystallography Open Database and relaxing it with the learned potential PET-OMat"}, "ground_state": {"method": "r²SCAN", "program": "dft", "energy_above_hull_meV_per_atom": 2, "magnetic_order": "none"}, "notes_on_the_results": {"notes": ["The bands are r²SCAN's, corrected by a fit to HSE06's own levels at 41 k-points. Near the edges the fit misses a point that is left out of it by about 2 meV, on average.", "The bands have a gap of 4.05 eV, against a gap of 2.94 eV in r²SCAN with spin–orbit coupling.", "Within 0.3 eV of their top, the valence bands have maxima at Z (one valley), at Z (one valley, shared by 2 bands, 0.24 eV lower) and at A (one valley, 0.28 eV lower). Valleys with a barrier of under 15 meV between them count as one.", "The values without an axis are for grains of all orientations side by side. It can conduct under 5% as well along c as it does at best, so the coefficient there is of little use.", "The highest power factor is sought among the dopings of 10¹⁷ to 10²¹ per cm³ that give the coefficient the carriers' own sign, and leave the Fermi level within 0.5 eV of the gap. At 900 K it is still rising at one of those limits."]}, "run_times": {"this_property": ["r²SCAN+SOC single point with band energies, 3 runs (10 atoms, 72 k-points): from 15 s (bands at 34 k-points) to 25 s (bands at 73 k-points) on 16 vCPUs (AMD EPYC), summing to 59 s.", "r²SCAN+SOC single point with band energies, 3 runs (10 atoms, 72 k-points): from 18 s (bands at 3 k-points) to 21 s (bands at 5 k-points) on 4 vCPUs (AMD EPYC), summing to 59 s.", "Gaussian-process model of a hybrid's correction to the bands, 3 runs: 1 to 2 s each on 4 vCPUs (AMD EPYC), summing to 5 s.", "HSE06+SOC single point with band energies, 2 runs (10 atoms, 36 k-points, light settings): 72 s (bands at 14 k-points) and 81 s (bands at 18 k-points) on 16 vCPUs (AMD EPYC).", "BoltzTraP2, band interpolation and Boltzmann transport (10 atoms, 20 bands, 133 irreducible k-points): 9 s on 4 vCPUs (AMD EPYC).", "BoltzTraP2, band interpolation and search for valleys (10 atoms, 20 bands, 133 irreducible k-points): 3 s on 4 vCPUs (AMD EPYC).", "Together these used 62 vCPU-minutes."]}}